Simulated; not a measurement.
{"formula": "Ni3Pt", "space_group": "Pm-3m", "property": "pair of antisites", "of": {"defect": "Ni and Pt on each other's sites", "charge": 0}, "method": {"name": "r²SCAN supercell, relaxed in a fixed cell", "program": "dft", "known_error": "It wasn't checked against measurement; in seven tests a larger cell changed it by up to 0.34 eV, and may change it by more where the two atoms aren't neighbours or leave their sites."}, "notes": ["Those differ slightly, which adds to the error of any difference between the runs, and can by itself fail a check.", "Two nearby atoms of unlike elements, from among Ni and Pt, were exchanged in a ferromagnetic supercell of 64 atoms that repeats every 10.2 Å, and all atoms were relaxed in the fixed cell.", "The values leave out spin–orbit coupling.", "The remaining notes are on the crystal's structure and ground state.", "r²SCAN can give a metal moments that are too large, or that the real one lacks, and can choose the wrong order."], "structure": {"cell": {"a": 3.623}, "sites": [["Ni", "3c", 0, 0.5, 0.5], ["Pt", "1a", 0, 0, 0]], "relaxed_in": "r²SCAN", "starting_structure": "a calculated one from the Materials Project"}, "values": {"energy_to_exchange_two_nearby_atoms_eV": 0.29}, "ground_state": {"method": "r²SCAN", "program": "dft", "energy_above_hull_meV_per_atom": 0, "magnetic_order": "ferromagnetic"}, "notes_on_the_results": {"notes": ["The pair is Ni–Pt (2.56 Å), whose exchange takes 0.29 eV.", "The mean distance to the atoms that were nearest to each site goes from 2.56 to 2.60 Å with Pt on Ni's site (9 Ni and 3 Pt, which end at 2.54 to 2.69 Å) and from 2.56 to 2.52 Å with Ni on Pt's site (1 Pt and 11 Ni).", "The exchanged atoms' moments: Pt +0.4 μB, against +0.4 on its own site; Ni +0.9 μB, against +0.9 on its own site. Each is counted in a sphere whose size follows the atom's shortest bond, so part of a change can come from that. It changes the crystal's net moment by −0.74 μB.", "A learned potential (PET-OMat) gave DFT its first guess, and found no other low minimum by pushing the atoms around this pair, leaving aside any in which it goes back."]}, "run_times": {"this_property": ["The learned potential PET-OMat, relaxations of a supercell with an antisite pair (64 atoms, 1 defect position): 22 s on 16 vCPUs (Intel Xeon).", "r²SCAN relaxation in a fixed cell, 2 runs (64 atoms, 3×3×3 k-mesh, spin-polarised): 3.1 min (4 steps) and 4.8 min (5 steps) on 16 vCPUs (AMD EPYC).", "r²SCAN single point (64 atoms, 3×3×3 k-mesh, spin-polarised): 3.7 min on 16 vCPUs (AMD EPYC).", "r²SCAN single point, 2 runs (4 atoms, spin-polarised): 6 s (432 k-points) and 12 s (3,456 k-points) on 4 vCPUs (AMD EPYC).", "r²SCAN single point (64 atoms, 6×6×6 k-mesh, spin-polarised): 9.8 min on 32 vCPUs (AMD EPYC).", "r²SCAN single point, 2 runs (64 atoms, 3×3×3 k-mesh, spin-polarised): 13 to 16 min each on 16 vCPUs (AMD EPYC).", "Together these used 16 vCPU-hours.", "Its runs, timed or not, include those on the perfect crystal."]}}